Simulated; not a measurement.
{"formula": "Ta6Mo5Ir", "space_group": "Immm", "property": "optical response and colour of a metal", "method": {"name": "r²SCAN", "program": "dft", "known_error": "In our tests on 21 metals, its reflectance near 633 nm missed the measured one by 4 percentage points in the median, but by 19 to 28 in copper, TiN and AuAl₂, and in an earlier test by 38 in VN."}, "notes": ["The spectrum is that of independent particles, without local fields or spin–orbit coupling. The free electrons' damping isn't calculated, but taken as 0.1 eV. The transitions between bands are smeared by 0.1 eV, and their lifetimes, which would smooth peaks and dips, are left out.", "A reflectance is a flat surface's at normal incidence, and the colour is that of its mirror reflection in daylight. They and ε are means over polarisations. The film is free-standing and has that mean ε, and the sunlight is AM1.5G. The sphere is far smaller than the wavelength, and a value for a range is a mean over photon energy.", "The lowest plasmon is taken as the first energy at which ε₁ rises through zero with an ε₂ under 2, or under 5 if that zero is sharp. The strongest peak of energy loss can lie far higher. Over 8 eV ε₁ often grazes zero, so the plasmon can be many eV wide, and another zero could have counted. Its energy hasn't been tested against measurement."], "structure": {"cell": {"a": 4.539, "b": 6.407, "c": 13.626}, "sites": [["Ta", "4g", 0, 0.2472, 0], ["Ta", "8l", 0, 0.2515, 0.3326], ["Mo", "2b", 0, 0.5, 0.5], ["Mo", "4i", 0, 0, 0.1668], ["Mo", "4j", 0.5, 0, 0.3357], ["Ir", "2c", 0.5, 0.5, 0]], "relaxed_in": "r²SCAN", "starting_structure": "a calculated one from the Alexandria database"}, "values": {"unscreened_plasma_energy_of_free_electrons_eV": 5.54, "least_unscreened_plasma_energy_over_polarisations_eV": 5.28, "polarisation_of_plasmon_and_onset": "none, as they are those of the mean ε", "lowest_plasmon_eV": 15.14, "interband_onset_eV": null, "reflectance_percent": {"450 nm": 52, "550 nm": 57, "633 nm": 58, "650 nm": 58}, "permittivity_at_633_nm": {"ε1": 1.0, "ε2": 28}, "interband_ε2": {"0.5 eV": 91, "0.75 eV": 47, "1 eV": 31, "1.25 eV": 32, "1.5 eV": 28, "2 eV": 27, "3 eV": 20, "5 eV": 15}, "colour_CIELAB": {"L*": 80, "a*": 0, "b*": 4, "C*": 4}, "sunlight_absorbed_by_an_opaque_piece_percent": 37, "daylight_through_a_10_nm_film_percent": 18, "width_of_hyperbolic_range_eV": 0.0, "absorption_of_a_small_sphere_in_water_um2_per_um3": {"400 to 700 nm": 11, "700 to 1350 nm": 4.6}, "mean_interband_ε2_from_800_to_2500_nm": 41}, "ground_state": {"method": "r²SCAN", "program": "dft", "energy_above_hull_meV_per_atom": 0, "magnetic_order": "none"}, "notes_on_the_results": {"notes": ["The free electrons' plasma energy is 5.54 eV (5.6 along a, 5.8 along b and 5.3 along c). The mean ε₁ first rises through zero at 1.70 eV, but with an ε₂ of 27 that is too damped to count as a plasmon. The lowest zero that is sharp, or has little loss, is the plasmon at 15.14 eV.", "The mean ε₂ of the transitions between bands is already over 1 at 0.3 eV, the lowest energy that is looked at, so no onset is given. A clear window, in which it stays under 1 just above the plasmon, is looked for only where the plasmon lies under 5 eV.", "At 633 nm, by axis, ε is −0.29 + 27i along a, 2.4 + 28i along b and 0.87 + 28i along c.", "The absorption of a small sphere of it in water has no strong, clear peak between 0.5 and 5 eV, but rises to 35 μm² per μm³ by 5 eV. The sphere's plasmon needs ε₁ near −3.5 and a small ε₂.", "From 1.87 eV to 2.15 eV, ε₁ is negative for one polarisation and positive for another, and that is the widest of several such stretches. But to count as hyperbolic it has to be larger in size than ε₂ in both, and no such range is 0.05 eV wide. Within that stretch it comes nearest at 2.06 eV, where ε is −0.54 + 26i along a, 0.91 + 28i along b and −0.92 + 27i along c."]}, "run_times": {"this_property": ["r²SCAN single point with independent-particle optics (12 atoms, 320 k-points, 160-point k-mesh for the optics, 204 bands, k·p interpolation between the k-points): 6.6 min on 4 vCPUs (Intel Xeon)."]}}